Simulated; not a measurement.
{"subject": "A step of wet etching: the Si–N bond of Si(OH)₃–NHSi(OH)₃, attacked in water by water, helped by NH₃, with 3 further water molecules", "context": "The cluster is a free molecule that stands for one site of silicon nitride, with no lattice to hold it. The etchant is met in ammonia and the SC-1 clean. Clusters and etchants are crossed systematically, so this needn't be a workable etch, and one step's rate isn't a film's etch rate.", "cluster_smiles": "O[Si](O)(O)[NH:2][Si:1](O)(O)O", "etchant_smiles": "[OH2:3].N", "numbered_atoms": "1 is the centre, 2 leaves it, and 3 or an atom like it attacks. Protons on N, O, S and halogens are free to move, so the names are of the starting forms.", "total_charge": 0, "method": {"search": "A learned potential (OrbMol-v2), with a correction for the solvent that we fitted to DFT, searched at random for the complexes, intermediates and saddles, with protons passing directly or by way of the other molecules. It kept only paths on which the named etchant breaks the named bond, though a water may bind the centre too, and which leave the cluster's other bonds whole. So an attack by another of the molecules, on another bond or on a capping group may be faster. Most of that search ran on a quicker network that we taught to copy the potential, which then refined the lowest. All structures are closed shells, so no path by way of radicals, or of the solid's own electrons and holes, was searched.", "structures_and_vibrations": "B3LYP-D4 in PySCF, in a C-PCM continuum of water with SMD's radii (but at least 2 Å for metals), then converged the lowest candidates, followed each saddle downhill to both its ends by relaxations in short steps, and gave the vibrations, by differences of its forces. Its basis is def2-SVP on H to F, and def2-TZVP on heavier atoms without the main groups' f functions, with diffuse functions on N, chalcogens and halogens. Every structure, vibration and energy here is from DFT or beyond. ", "energies": "Final energies are single points by PySCF, in the def2-TZVPD basis with density fitting, in SMD's continuum of water at 25 °C, with SMD18's radii for Br and I and at least 2 Å for each metal. Elements past Kr have def2's scalar-relativistic core potentials, and there is no other relativity, no spin–orbit coupling and no counterpoise correction. The second continuum is C-PCM, with 1.2 times the van der Waals radii (1.32 Å for H, and at least 2.4 Å for metals) and no surface tensions. The values in a vacuum are on the same structures. There most ions with two or more negative charges don't bind their last electrons, which only the basis holds in. CCSD(T) is a composite estimate of its basis limit in a vacuum, with ωB97M-V's solvation energy added: Hartree–Fock in quadruple zeta, MP2's correlation extrapolated from triple and quadruple zeta (both by PySCF), and Psi4's DLPNO-CCSD(T) less its local MP2 in triple zeta, with its normal cut-offs, but for a tight one on pairs and looser ones on triples. The bases are jun-cc-pV(n+d)Z for H, B to F and Al to Cl, cc-pwCVnZ for the d block, and aug-cc-pwCVnZ less its highest diffuse shell for the heavier p block, with core potentials from Cu on. The d block's outer cores and the heavier p block's d shells are correlated, and other cores are frozen. On 14 small reactions of ours, the local approximation was 0.014 eV (0.6% of their mean size) from canonical CCSD(T) on average, and at most 0.04 eV (3%), and bound every complex a little too weakly.", "charges_and_bond_orders": "Charges, Wiberg's bond orders (both in intrinsic atomic orbitals) and frontier levels are ωB97M-V's in SMD. Atoms are numbered by their lines in that point's own structure, and angles are in degrees.", "free_energies": "A free energy adds to each method's energy the zero-point and thermal terms of a rigid rotor and harmonic oscillator, with Grimme's free-rotor entropy for soft modes, at 1 mol/L. Each state is the lowest arrangement that was found for it, with no symmetry number or entropy of conformers, so values are for one bond. Changes of conformer and of hydrogen bonds, the moves of protons away from an intermediate's centre or within the reactants' and products' complexes, and a metal's uptake of water are all taken to be fast.", "barriers_and_rates": "The barrier is the largest rise in free energy along the path, from the separate reactants, their complex, or any intermediate that is reached before that rise's top. B3LYP-D4, with estimated thermal terms, judges which minima off the path are so reached. But where such a minimum seemed deep enough to raise the barrier, and its way in lay within about 30 kJ/mol of that top, ωB97M-V at 25 °C settles it for all methods. Every method's barrier is along the path that is lowest by ωB97M-V, which needn't be its own lowest. Rates are Eyring's, with no tunnelling or recrossing. The continuum is that of pure water at 25 °C at every temperature, which is a rough stand-in for a hot or concentrated bath, and its own entropy is counted in the energy. Bringing molecules together costs a gas's entropy here, so a barrier from the separate reactants probably grows too fast with temperature, by roughly 15 kJ/mol in 100 K, and these rates give no reliable activation energy."}, "known_errors": "These calculations missed their check against measurements, in every method. On 31 measured rates of molecules in water, ωB97M-V's barriers are 13 kJ/mol (17%) off on average, which is over a hundredfold in rate. It orders 49 of 53 clearly different pairs of molecules' rates rightly, but its differences are about as far off as the measured ones are large. Against 19 etch rates of Si, Ge and their compounds, each taken as one site's barrier, it's 27 kJ/mol (30%) off, and orders only 16 of 21 clear pairs rightly, so it doesn't predict selectivities. Its 22 activation energies are 30 kJ/mol (51%) too low on average. No molecule tested an oxidation, fluoride's attack on Si, or any bond of Si or Ge but Si–O, and nothing tested HfO₂, ZrO₂, a low-k film or any III–V compound but AlN. For Si–N bonds, ωB97M-V's barriers are 38 kJ/mol (40%) too low on average against six etch rates of silicon nitride, and they wrongly make it faster than silica in dilute HF. Water's own path also runs in such a bath, so a barrier above water's doesn't mean that this etchant slows the step. In our own tests, three new searches in place of the one, with an earlier and less thorough way of following them up, moved 102 barriers by 4 kJ/mol (6%) on average, 13 of them by over 10, and by at most 26. Converging and vibrating the structures again in a triple-zeta basis on every atom moved 21 smaller cases' barriers by 1.2 kJ/mol (1.4%) on average, and by at most 4. The forces leave out the grid's response. Adding it, on a finer grid, moved 34 structures' free energies by 0.3 kJ/mol on average (0.4% of a typical barrier), and by at most 3.", "separate_reactants": {"about": "The zero of every level is the cluster alone at 1 mol/L, and the etchant together with its waters at 1 mol/L, each in the continuum.", "cluster": {"centre": "Si6", "centre's_charge": 1.92, "centre's_neighbours": [{"atoms": "Si6–N5", "group": "NH(Si), which leaves", "length_ang": 1.708, "bond_order": 0.77, "charge": -1.23, "hydrogen_bonds_accepted": 0}, {"atoms": "Si6–O7", "group": "OH", "length_ang": 1.647, "bond_order": 0.72, "charge": -0.89, "hydrogen_bonds_accepted": 1, "angle_from_the_leaving_atom": 103}, {"atoms": "Si6–O8", "group": "OH", "length_ang": 1.639, "bond_order": 0.75, "charge": -0.91, "hydrogen_bonds_accepted": 0, "angle_from_the_leaving_atom": 115}, {"atoms": "Si6–O9", "group": "OH", "length_ang": 1.639, "bond_order": 0.75, "charge": -0.91, "hydrogen_bonds_accepted": 0, "angle_from_the_leaving_atom": 114}], "highest_filled_eV": -10.229, "lowest_empty_eV": 0.48, "imaginary_modes_counted_as_real_per_cm": ["21i"]}, "etchant_with_its_waters": {"molecules": "NH₃ + 4 H₂O", "highest_filled_eV": -10.638, "imaginary_modes_counted_as_real_per_cm": ["34i"]}}, "mechanism": "associative: the centre takes a new group, and the bond breaks afterwards", "lowest_path_found": [{"point": "the reactants' complex", "molecules": "Si₂H₆NO₆⁻ + NH₄⁺ + 4 H₂O", "free_energy_at_25_C_kJ_per_mol": {"ωB97M-V": 12.8, "PBE0-D3(BJ)": 1.2, "r²SCAN-D4": -2.6, "LC-ωPBE-D3(BJ)": 8.8, "ωB97M-V in C-PCM": 12.8}, "energy_without_thermal_terms_by_ωB97M-V_kJ_per_mol": -61.8, "centre": "Si6", "centre's_charge": 1.89, "centre's_neighbours": [{"atoms": "Si6–N5", "group": "NH(Si), which leaves", "length_ang": 1.709, "bond_order": 0.78, "charge": -1.23, "hydrogen_bonds_accepted": 0}, {"atoms": "Si6–O7", "group": "OH", "length_ang": 1.646, "bond_order": 0.74, "charge": -0.92, "hydrogen_bonds_accepted": 0, "angle_from_the_leaving_atom": 106}, {"atoms": "Si6–O8", "group": "OH", "length_ang": 1.649, "bond_order": 0.72, "charge": -0.93, "hydrogen_bonds_accepted": 1, "angle_from_the_leaving_atom": 110}, {"atoms": "Si6–O9", "group": "OH", "length_ang": 1.637, "bond_order": 0.76, "charge": -0.95, "hydrogen_bonds_accepted": 0, "angle_from_the_leaving_atom": 116}]}, {"point": "saddle 1", "what": "Between the two ends of its descents, Si6–O12 forms and H27 moves from O12 to N11.", "unstable_mode_per_cm": "292i", "that_mode_mostly_changes": ["N11–H27", "O12–H27"], "free_energy_at_25_C_kJ_per_mol": {"ωB97M-V": 54.7, "PBE0-D3(BJ)": 52.1, "r²SCAN-D4": 44.8, "LC-ωPBE-D3(BJ)": 54.4, "ωB97M-V in C-PCM": 60.8}, "energy_without_thermal_terms_by_ωB97M-V_kJ_per_mol": -18.6, "centre": "Si6", "centre's_charge": 1.84, "centre's_neighbours": [{"atoms": "Si6–N5", "group": "NH(Si), which leaves", "length_ang": 1.729, "bond_order": 0.74, "charge": -1.21, "hydrogen_bonds_accepted": 0}, {"atoms": "Si6–O7", "group": "OH", "length_ang": 1.662, "bond_order": 0.73, "charge": -0.91, "hydrogen_bonds_accepted": 0, "angle_from_the_leaving_atom": 120}, {"atoms": "Si6–O8", "group": "OH", "length_ang": 1.711, "bond_order": 0.61, "charge": -0.9, "hydrogen_bonds_accepted": 1, "angle_from_the_leaving_atom": 96}, {"atoms": "Si6–O9", "group": "OH", "length_ang": 1.681, "bond_order": 0.68, "charge": -0.88, "hydrogen_bonds_accepted": 1, "angle_from_the_leaving_atom": 120}, {"atoms": "Si6–O12", "group": "OH₂", "length_ang": 2.129, "bond_order": 0.29, "charge": -0.75, "hydrogen_bonds_accepted": 1, "angle_from_the_leaving_atom": 83}], "other_changing_bonds": [{"atoms": "N11–H27", "length_ang": 1.409, "bond_order": 0.34}, {"atoms": "O12–H27", "length_ang": 1.126, "bond_order": 0.52}]}, {"point": "intermediate 1", "what": "an adduct", "molecules": "Si₂H₈NO₇⁻ + NH₄⁺ + 3 H₂O", "free_energy_at_25_C_kJ_per_mol": {"ωB97M-V": 41.1, "PBE0-D3(BJ)": 38.3, "r²SCAN-D4": 32.6, "LC-ωPBE-D3(BJ)": 40.1, "ωB97M-V in C-PCM": 43.0}, "energy_without_thermal_terms_by_ωB97M-V_kJ_per_mol": -48.4, "centre": "Si6", "centre's_charge": 1.82, "centre's_neighbours": [{"atoms": "Si6–N5", "group": "NH(Si), which leaves", "length_ang": 1.755, "bond_order": 0.71, "charge": -1.21, "hydrogen_bonds_accepted": 0}, {"atoms": "Si6–O7", "group": "OH", "length_ang": 1.696, "bond_order": 0.69, "charge": -0.93, "hydrogen_bonds_accepted": 0, "angle_from_the_leaving_atom": 121}, {"atoms": "Si6–O8", "group": "OH", "length_ang": 1.79, "bond_order": 0.53, "charge": -0.9, "hydrogen_bonds_accepted": 1, "angle_from_the_leaving_atom": 91}, {"atoms": "Si6–O9", "group": "OH", "length_ang": 1.718, "bond_order": 0.63, "charge": -0.88, "hydrogen_bonds_accepted": 1, "angle_from_the_leaving_atom": 122}, {"atoms": "Si6–O12", "group": "OH", "length_ang": 1.792, "bond_order": 0.54, "charge": -0.92, "hydrogen_bonds_accepted": 1, "angle_from_the_leaving_atom": 88}]}, {"point": "saddle 2", "what": "Between the two ends of its descents, H25 moves from N11 to N5.", "unstable_mode_per_cm": "1044i", "that_mode_mostly_changes": ["N5–H25", "N11–H25"], "free_energy_at_25_C_kJ_per_mol": {"ωB97M-V": 59.9, "PBE0-D3(BJ)": 53.1, "r²SCAN-D4": 44.1, "LC-ωPBE-D3(BJ)": 54.8, "ωB97M-V in C-PCM": 67.6}, "energy_without_thermal_terms_by_ωB97M-V_kJ_per_mol": -17.1, "centre": "Si6", "centre's_charge": 1.84, "centre's_neighbours": [{"atoms": "Si6–N5", "group": "NH(Si), which leaves", "length_ang": 1.905, "bond_order": 0.5, "charge": -1.1, "hydrogen_bonds_accepted": 1}, {"atoms": "Si6–O7", "group": "OH", "length_ang": 1.758, "bond_order": 0.6, "charge": -0.95, "hydrogen_bonds_accepted": 0, "angle_from_the_leaving_atom": 176}, {"atoms": "Si6–O8", "group": "OH", "length_ang": 1.697, "bond_order": 0.65, "charge": -0.89, "hydrogen_bonds_accepted": 1, "angle_from_the_leaving_atom": 87}, {"atoms": "Si6–O9", "group": "OH", "length_ang": 1.695, "bond_order": 0.67, "charge": -0.89, "hydrogen_bonds_accepted": 1, "angle_from_the_leaving_atom": 87}, {"atoms": "Si6–O14", "group": "OH", "length_ang": 1.701, "bond_order": 0.65, "charge": -0.87, "hydrogen_bonds_accepted": 1, "angle_from_the_leaving_atom": 90}], "other_changing_bonds": [{"atoms": "N5–H25", "length_ang": 1.341, "bond_order": 0.39}, {"atoms": "N11–H25", "length_ang": 1.267, "bond_order": 0.47}]}, {"point": "intermediate 2", "what": "an adduct", "molecules": "Si₂H₈NO₇⁻ + NH₄⁺ + 3 H₂O", "free_energy_at_25_C_kJ_per_mol": {"ωB97M-V": 23.5, "PBE0-D3(BJ)": 16.5, "r²SCAN-D4": 8.4, "LC-ωPBE-D3(BJ)": 20.6, "ωB97M-V in C-PCM": 28.2}, "energy_without_thermal_terms_by_ωB97M-V_kJ_per_mol": -67.9, "centre": "Si6", "centre's_charge": 1.86, "centre's_neighbours": [{"atoms": "Si6–N5", "group": "NH₂(Si), which leaves", "length_ang": 2.071, "bond_order": 0.38, "charge": -0.97, "hydrogen_bonds_accepted": 0}, {"atoms": "Si6–O7", "group": "OH", "length_ang": 1.696, "bond_order": 0.65, "charge": -0.89, "hydrogen_bonds_accepted": 1, "angle_from_the_leaving_atom": 85}, {"atoms": "Si6–O8", "group": "OH", "length_ang": 1.658, "bond_order": 0.74, "charge": -0.95, "hydrogen_bonds_accepted": 0, "angle_from_the_leaving_atom": 90}, {"atoms": "Si6–O9", "group": "OH", "length_ang": 1.679, "bond_order": 0.69, "charge": -0.93, "hydrogen_bonds_accepted": 0, "angle_from_the_leaving_atom": 83}, {"atoms": "Si6–O13", "group": "OH", "length_ang": 1.731, "bond_order": 0.62, "charge": -0.96, "hydrogen_bonds_accepted": 0, "angle_from_the_leaving_atom": 174}]}, {"point": "saddle 3", "what": "Between the two ends of its descents, Si6–N5 breaks.", "unstable_mode_per_cm": "157i", "that_mode_mostly_changes": ["N5–Si6"], "free_energy_at_25_C_kJ_per_mol": {"ωB97M-V": 26.1, "PBE0-D3(BJ)": 20.7, "r²SCAN-D4": 11.4, "LC-ωPBE-D3(BJ)": 26.6, "ωB97M-V in C-PCM": 29.0}, "energy_without_thermal_terms_by_ωB97M-V_kJ_per_mol": -60.6, "centre": "Si6", "centre's_charge": 1.89, "centre's_neighbours": [{"atoms": "Si6–N5", "group": "NH₂(Si), which leaves", "length_ang": 2.414, "bond_order": 0.22, "charge": -1.0, "hydrogen_bonds_accepted": 0}, {"atoms": "Si6–O7", "group": "OH", "length_ang": 1.678, "bond_order": 0.67, "charge": -0.89, "hydrogen_bonds_accepted": 1, "angle_from_the_leaving_atom": 81}, {"atoms": "Si6–O8", "group": "OH", "length_ang": 1.635, "bond_order": 0.78, "charge": -0.94, "hydrogen_bonds_accepted": 0, "angle_from_the_leaving_atom": 85}, {"atoms": "Si6–O9", "group": "OH", "length_ang": 1.661, "bond_order": 0.71, "charge": -0.92, "hydrogen_bonds_accepted": 0, "angle_from_the_leaving_atom": 78}, {"atoms": "Si6–O13", "group": "OH", "length_ang": 1.693, "bond_order": 0.67, "charge": -0.94, "hydrogen_bonds_accepted": 0, "angle_from_the_leaving_atom": 174}]}, {"point": "the products' complex", "molecules": "SiH₄NO₃⁻ + SiH₄O₄ + NH₄⁺ + 3 H₂O", "free_energy_at_25_C_kJ_per_mol": {"ωB97M-V": -14.9, "PBE0-D3(BJ)": -25.0, "r²SCAN-D4": -34.6, "LC-ωPBE-D3(BJ)": -14.0, "ωB97M-V in C-PCM": -13.4}, "energy_without_thermal_terms_by_ωB97M-V_kJ_per_mol": -101.9, "centre": "Si6", "centre's_charge": 1.92, "centre's_neighbours": [{"atoms": "Si6–N5", "group": "NH₂(Si), which leaves", "length_ang": 3.557, "bond_order": 0, "charge": -1.03, "hydrogen_bonds_accepted": 1}, {"atoms": "Si6–O7", "group": "OH", "length_ang": 1.646, "bond_order": 0.73, "charge": -0.92, "hydrogen_bonds_accepted": 1}, {"atoms": "Si6–O8", "group": "OH", "length_ang": 1.632, "bond_order": 0.75, "charge": -0.93, "hydrogen_bonds_accepted": 1}, {"atoms": "Si6–O9", "group": "OH", "length_ang": 1.644, "bond_order": 0.74, "charge": -0.89, "hydrogen_bonds_accepted": 1}, {"atoms": "Si6–O10", "group": "OH", "length_ang": 1.63, "bond_order": 0.78, "charge": -0.95, "hydrogen_bonds_accepted": 0}]}], "barrier": {"at_25_C_kJ_per_mol": {"ωB97M-V": 59.9, "PBE0-D3(BJ)": 53.1, "r²SCAN-D4": 47.4, "LC-ωPBE-D3(BJ)": 54.8, "ωB97M-V in C-PCM": 67.6}, "range_over_the_methods_kJ_per_mol": 20.2, "that_range_as_percent_of_ωB97M-V's_barrier": 34, "by_ωB97M-V_it_runs": "from the separate reactants to saddle 2", "its_parts_by_ωB97M-V_kJ_per_mol": {"energy_in_a_vacuum": -31.3, "the_continuum": 14.3, "zero_point_energy": 12.9, "thermal_enthalpy": -6.6, "minus_T_times_entropy": 70.7}, "the_same_rise_by_the_structures'_B3LYP-D4_kJ_per_mol": 61.5}, "rates": [{"celsius": 25, "barrier_by_ωB97M-V_kJ_per_mol": 59.9, "log10_of_the_rate_per_second_with_1_mol_per_L_of_etchant": {"ωB97M-V": 2.3, "PBE0-D3(BJ)": 3.5, "r²SCAN-D4": 4.5, "LC-ωPBE-D3(BJ)": 3.2, "ωB97M-V in C-PCM": 1.0}, "log10_of_the_dilute_rate_constant_from_the_separate_reactants_by_ωB97M-V_L_per_mol_s": 2.3}, {"celsius": 80, "barrier_by_ωB97M-V_kJ_per_mol": 73.0, "log10_of_the_rate_per_second_with_1_mol_per_L_of_etchant": {"ωB97M-V": 2.1, "PBE0-D3(BJ)": 3.1, "r²SCAN-D4": 4.4, "LC-ωPBE-D3(BJ)": 2.8, "ωB97M-V in C-PCM": 0.9}}], "another_path": {"mechanism": "associative: the centre takes a new group, and the bond breaks afterwards", "points": ["the reactants' complex", {"point": "saddle 4", "what": "Between the two ends of its descents, Si6–O13 forms and H19 moves from N11 to O7.", "unstable_mode_per_cm": "815i", "that_mode_mostly_changes": ["N11–H19", "O7–H19"], "free_energy_at_25_C_kJ_per_mol": {"ωB97M-V": 69.1, "PBE0-D3(BJ)": 59.2, "r²SCAN-D4": 45.2, "LC-ωPBE-D3(BJ)": 64.3, "ωB97M-V in C-PCM": 78.0}, "energy_without_thermal_terms_by_ωB97M-V_kJ_per_mol": -12.3, "centre": "Si6", "centre's_charge": 1.84, "centre's_neighbours": [{"atoms": "Si6–N5", "group": "NH₂(Si), which leaves", "length_ang": 1.957, "bond_order": 0.45, "charge": -0.96, "hydrogen_bonds_accepted": 0}, {"atoms": "Si6–O7", "group": "OH", "length_ang": 1.624, "bond_order": 0.81, "charge": -0.99, "hydrogen_bonds_accepted": 2, "angle_from_the_leaving_atom": 93}, {"atoms": "Si6–O8", "group": "OH", "length_ang": 1.652, "bond_order": 0.73, "charge": -0.94, "hydrogen_bonds_accepted": 0, "angle_from_the_leaving_atom": 93}, {"atoms": "Si6–O9", "group": "OH", "length_ang": 1.66, "bond_order": 0.73, "charge": -0.91, "hydrogen_bonds_accepted": 0, "angle_from_the_leaving_atom": 89}, {"atoms": "Si6–O13", "group": "OH₂", "length_ang": 2.001, "bond_order": 0.35, "charge": -0.7, "hydrogen_bonds_accepted": 0, "angle_from_the_leaving_atom": 174}], "other_changing_bonds": [{"atoms": "O7–H19", "length_ang": 1.207, "bond_order": 0.42}, {"atoms": "N11–H19", "length_ang": 1.289, "bond_order": 0.43}]}, {"point": "intermediate 3", "what": "an adduct", "molecules": "Si₂H₉NO₇ + NH₃ + 3 H₂O", "free_energy_at_25_C_kJ_per_mol": {"ωB97M-V": 64.6, "PBE0-D3(BJ)": 59.3, "r²SCAN-D4": 47.7, "LC-ωPBE-D3(BJ)": 62.7, "ωB97M-V in C-PCM": 72.3}, "energy_without_thermal_terms_by_ωB97M-V_kJ_per_mol": -22.9, "centre": "Si6", "centre's_charge": 1.85, "centre's_neighbours": [{"atoms": "Si6–N5", "group": "NH₂(Si), which leaves", "length_ang": 1.947, "bond_order": 0.46, "charge": -0.96, "hydrogen_bonds_accepted": 0}, {"atoms": "Si6–O7", "group": "OH", "length_ang": 1.646, "bond_order": 0.74, "charge": -0.93, "hydrogen_bonds_accepted": 2, "angle_from_the_leaving_atom": 91}, {"atoms": "Si6–O8", "group": "OH", "length_ang": 1.647, "bond_order": 0.75, "charge": -0.94, "hydrogen_bonds_accepted": 0, "angle_from_the_leaving_atom": 94}, {"atoms": "Si6–O9", "group": "OH", "length_ang": 1.656, "bond_order": 0.74, "charge": -0.91, "hydrogen_bonds_accepted": 0, "angle_from_the_leaving_atom": 89}, {"atoms": "Si6–O13", "group": "OH₂", "length_ang": 1.951, "bond_order": 0.38, "charge": -0.7, "hydrogen_bonds_accepted": 0, "angle_from_the_leaving_atom": 176}]}, {"point": "saddle 5", "what": "Between the two ends of its descents, H29 moves from O13 to O14 and H31 moves from O14 to N11.", "unstable_mode_per_cm": "877i", "that_mode_mostly_changes": ["O13–H29", "O14–H29", "N11–H31", "O14–H31"], "free_energy_at_25_C_kJ_per_mol": {"ωB97M-V": 60.8, "PBE0-D3(BJ)": 51.2, "r²SCAN-D4": 36.7, "LC-ωPBE-D3(BJ)": 53.7, "ωB97M-V in C-PCM": 68.0}, "energy_without_thermal_terms_by_ωB97M-V_kJ_per_mol": -9.0, "note": "By ωB97M-V, with the thermal terms, it lies under a neighbouring minimum, and so is no barrier from that side.", "centre": "Si6", "centre's_charge": 1.85, "centre's_neighbours": [{"atoms": "Si6–N5", "group": "NH₂(Si), which leaves", "length_ang": 1.997, "bond_order": 0.42, "charge": -0.96, "hydrogen_bonds_accepted": 0}, {"atoms": "Si6–O7", "group": "OH", "length_ang": 1.656, "bond_order": 0.74, "charge": -0.94, "hydrogen_bonds_accepted": 0, "angle_from_the_leaving_atom": 90}, {"atoms": "Si6–O8", "group": "OH", "length_ang": 1.667, "bond_order": 0.72, "charge": -0.92, "hydrogen_bonds_accepted": 0, "angle_from_the_leaving_atom": 87}, {"atoms": "Si6–O9", "group": "OH", "length_ang": 1.685, "bond_order": 0.67, "charge": -0.89, "hydrogen_bonds_accepted": 1, "angle_from_the_leaving_atom": 85}, {"atoms": "Si6–O13", "group": "OH", "length_ang": 1.794, "bond_order": 0.52, "charge": -0.81, "hydrogen_bonds_accepted": 1, "angle_from_the_leaving_atom": 178}], "other_changing_bonds": [{"atoms": "N11–H31", "length_ang": 1.427, "bond_order": 0.33}, {"atoms": "O13–H29", "length_ang": 1.228, "bond_order": 0.4}, {"atoms": "O14–H29", "length_ang": 1.19, "bond_order": 0.44}, {"atoms": "O14–H31", "length_ang": 1.116, "bond_order": 0.53}]}, "intermediate 2", "saddle 3", "the products' complex"], "barrier_at_25_C_kJ_per_mol": {"ωB97M-V": 69.1, "PBE0-D3(BJ)": 59.3, "r²SCAN-D4": 50.2, "LC-ωPBE-D3(BJ)": 64.3, "ωB97M-V in C-PCM": 78.0}}, "net_reaction": {"about": "That bond's reaction with the neutral reagent, between separate molecules in the continuum with no explicit water, each at 1 mol/L but for water, which is pure. Against eight measured equilibria, ωB97M-V's net reactions are 28 kJ/mol (109%) too favourable for the four in which HF replaces a borate's OH, and 6 (47%) off on average for the rest.", "smiles": "O + O[Si](O)(O)N[Si](O)(O)O >> N[Si](O)(O)O + O[Si](O)(O)O", "free_energy_at_25_C_kJ_per_mol": {"ωB97M-V": -41.4, "PBE0-D3(BJ)": -37.3, "r²SCAN-D4": -42.6, "LC-ωPBE-D3(BJ)": -37.7, "CCSD(T)": -40.2, "ωB97M-V in C-PCM": -44.0}, "energy_without_thermal_terms_by_ωB97M-V_kJ_per_mol": -20.2}, "other_saddles_or_held_points": {"about": "These are the structures' own B3LYP-D4 energies, with no thermal terms, above the reactants' complex. None is on the paths above.", "list": [{"between": ["the reactants' complex", "an adduct"], "is_a_saddle": true, "energy_kJ_per_mol": 68.3, "changing_bonds_ang": ["Si–O 2.19"]}, {"between": ["the reactants' complex", "an adduct"], "is_a_saddle": true, "energy_kJ_per_mol": 71.3, "changing_bonds_ang": ["Si–O 2.35"]}, {"between": ["the products' complex", "an adduct"], "is_a_saddle": true, "energy_kJ_per_mol": 75.6, "changing_bonds_ang": ["N–Si 2.43", "O–H 1.49", "O–H 1.04"]}, {"between": ["the products' complex", "intermediate 3"], "is_a_saddle": true, "energy_kJ_per_mol": 87.1, "changing_bonds_ang": ["N–Si 2.14", "N–H 1.43", "O–H 1.23", "O–H 1.19", "O–H 1.11"]}]}, "starts_in_the_search": 9543, "series": ["Si(OH)₃ bound to N, in which what changes is the group that leaves", "M(OH)₃–NHM(OH)₃, in which what changes is the element M", "Si(OH)₃–NHSi(OH)₃ with each etchant"], "structures_ang": {"the separate cluster": ["O -0.896 0.297 1.940", "Si 0.588 0.713 1.385", "O 0.859 2.322 1.573", "O 1.784 0.120 2.341", "N 0.717 0.187 -0.244", "Si -0.351 -0.601 -1.319", "O -1.670 -0.917 -0.385", "O -0.733 0.260 -2.660", "O 0.286 -1.947 -2.003", "H -1.456 -0.188 1.298", "H 0.291 2.936 1.086", "H 1.889 -0.842 2.390", "H 1.627 0.395 -0.664", "H -2.486 -1.257 -0.782", "H -1.093 1.152 -2.542", "H 0.642 -2.630 -1.414"], "the reactants' complex": ["O -0.969 0.296 0.054", "Si -0.012 0.058 -1.206", "O 0.898 1.446 -1.488", "O -0.802 -0.336 -2.595", "N 1.145 -1.200 -0.963", "Si 1.919 -1.738 0.463", "O 3.199 -2.645 -0.033", "O 2.382 -0.440 1.368", "O 1.008 -2.669 1.455", "O -3.354 1.368 -0.277", "N 0.184 1.192 2.278", "O 3.282 1.594 -0.152", "O -1.543 -1.796 1.565", "O -3.180 0.957 -2.965", "H 1.067 0.650 2.253", "H 0.410 2.284 -1.509", "H -1.662 0.118 -2.780", "H -1.406 -1.016 0.946", "H 3.639 -3.216 0.614", "H 2.809 0.310 0.873", "H 0.051 -2.412 1.550", "H -2.453 0.952 -0.111", "H -3.988 0.792 0.176", "H -0.357 0.920 1.389", "H -0.352 0.951 3.118", "H 0.394 2.194 2.288", "H 2.442 1.654 -0.670", "H 3.354 2.439 0.317", "H -2.148 -2.392 1.099", "H 1.301 -1.795 -1.778", "H -3.378 1.116 -2.006", "H -3.881 0.362 -3.274"], "saddle 1": ["O 1.176 2.338 -1.441", "Si -0.284 2.135 -0.701", "O -1.388 1.674 -1.819", "O -0.869 3.543 -0.075", "N -0.072 1.025 0.578", "Si 1.301 0.111 1.097", "O 1.738 0.088 2.700", "O 2.478 1.250 0.599", "O 1.902 -1.121 0.124", "O 1.857 -0.333 -2.567", "N -1.795 -1.918 -0.165", "O -0.178 -1.302 1.686", "O -0.820 -0.782 -2.835", "O -1.864 -0.144 3.592", "H 1.907 2.105 -0.813", "H -1.240 0.794 -2.252", "H -1.263 4.186 -0.683", "H -0.951 0.757 1.020", "H 1.185 -0.445 3.288", "H 3.383 0.915 0.536", "H 1.438 -1.969 0.171", "H 1.964 -0.660 -1.644", "H 1.759 0.631 -2.455", "H -2.695 -1.460 0.000", "H -1.461 -1.609 -1.088", "H -1.975 -2.923 -0.221", "H -0.887 -1.601 0.864", "H 0.152 -2.123 2.085", "H 0.170 -0.715 -2.843", "H -1.080 -0.988 -3.745", "H -2.303 -0.864 4.068", "H -1.283 -0.595 2.939"], "intermediate 1": ["O 1.299 2.419 -0.787", "Si -0.119 2.112 -0.028", "O -1.312 1.754 -1.115", "O -0.769 3.474 0.646", "N 0.140 0.869 1.106", "Si 1.400 -0.316 1.399", "O 2.213 -0.394 2.885", "O 2.634 0.776 0.700", "O 1.854 -1.480 0.219", "O 1.872 -0.764 -2.379", "N -1.840 -1.669 0.126", "O 0.140 -1.413 2.047", "O -0.815 -0.605 -2.348", "O -3.467 0.707 0.347", "H 2.007 1.854 -0.352", "H -1.158 0.929 -1.645", "H -0.284 3.872 1.383", "H -0.709 0.638 1.621", "H 3.020 0.139 2.884", "H 3.410 0.309 0.360", "H 1.339 -2.297 0.279", "H 1.945 -1.044 -1.427", "H 2.252 -1.494 -2.890", "H -2.544 -0.926 0.311", "H -1.408 -1.456 -0.794", "H -2.301 -2.583 0.091", "H -1.106 -1.661 0.883", "H 0.488 -2.182 2.520", "H 0.169 -0.691 -2.472", "H -1.216 -0.795 -3.209", "H -4.310 0.737 -0.130", "H -2.826 1.180 -0.231"], "saddle 2": ["O -2.426 -1.518 0.521", "Si -0.832 -1.866 0.460", "O -0.470 -2.988 -0.676", "O -0.455 -2.582 1.898", "N 0.148 -0.457 0.174", "Si 0.836 0.071 -1.521", "O 1.561 0.469 -3.072", "O 1.534 -1.473 -1.623", "O 1.593 1.353 -0.712", "O -2.875 0.907 -0.582", "N 2.270 -0.641 1.678", "O -1.916 1.871 1.831", "O 0.752 2.736 1.558", "O -0.751 0.326 -2.079", "H -2.734 -0.681 0.091", "H 0.311 -2.705 -1.209", "H -0.790 -2.172 2.709", "H -0.307 0.356 0.602", "H 1.394 1.367 -3.392", "H 2.022 -1.613 -2.447", "H 2.166 1.889 -1.278", "H -3.657 1.172 -1.089", "H -2.131 0.792 -1.233", "H 2.980 0.024 1.361", "H 1.239 -0.568 0.945", "H 2.042 -0.422 2.651", "H -1.975 1.091 2.402", "H -2.302 1.580 0.973", "H -0.178 2.439 1.661", "H 1.071 2.257 0.762", "H -0.800 0.567 -3.016", "H 2.677 -1.580 1.653"], "intermediate 2": ["O 1.129 0.689 -0.198", "Si 0.318 0.102 -1.436", "O -0.802 1.095 -2.106", "O 1.219 -0.382 -2.716", "N -0.570 -1.342 -0.812", "Si -1.418 -1.501 1.071", "O -2.679 -0.570 0.422", "O -0.118 -0.701 1.718", "O -1.379 -3.140 0.710", "O 3.653 -1.407 -2.091", "N 0.091 2.814 1.052", "O -2.407 2.085 -0.120", "O -2.186 -1.791 2.595", "O 3.636 -0.009 0.247", "H 0.596 2.002 0.569", "H -1.424 1.551 -1.492", "H 2.114 -0.771 -2.535", "H 4.364 -1.079 -2.663", "H -3.453 -0.587 1.004", "H 0.449 -0.193 1.081", "H -1.728 -3.682 1.433", "H 2.679 0.265 0.119", "H 3.774 -0.935 -1.227", "H -0.908 2.756 0.778", "H 0.482 3.713 0.754", "H 0.076 -2.139 -0.831", "H -3.259 2.509 -0.301", "H 0.177 2.733 2.070", "H -2.144 -1.043 3.206", "H -1.310 -1.610 -1.469", "H 3.635 -0.581 1.029", "H -2.609 1.152 0.141"], "saddle 3": ["O 1.119 0.612 -0.186", "Si 0.337 0.088 -1.482", "O -0.749 1.153 -2.114", "O 1.305 -0.253 -2.768", "N -0.570 -1.335 -0.962", "Si -1.517 -1.498 1.252", "O -2.732 -0.611 0.508", "O -0.196 -0.655 1.718", "O -1.397 -3.091 0.798", "O 3.739 -1.322 -2.134", "N 0.138 2.798 0.987", "O -2.398 2.035 -0.091", "O -2.227 -1.788 2.762", "O 3.612 -0.078 0.281", "H 0.628 1.961 0.525", "H -1.394 1.548 -1.483", "H 2.192 -0.654 -2.583", "H 4.462 -0.940 -2.655", "H -3.564 -0.644 1.006", "H 0.358 -0.192 1.023", "H -1.689 -3.702 1.492", "H 2.651 0.191 0.139", "H 3.814 -0.903 -1.237", "H -0.869 2.728 0.746", "H 0.518 3.682 0.634", "H 0.023 -2.168 -0.917", "H -3.249 2.467 -0.258", "H 0.255 2.765 2.004", "H -2.246 -1.034 3.367", "H -1.343 -1.578 -1.584", "H 3.598 -0.691 1.031", "H -2.607 1.107 0.181"], "the products' complex": ["O 2.070 -2.093 -3.188", "Si 1.561 -0.882 -2.172", "O 2.513 -1.183 -0.851", "O -0.006 -0.883 -1.879", "N 2.016 0.708 -2.750", "Si 0.478 1.735 0.289", "O 1.364 0.561 1.028", "O -0.803 1.104 -0.501", "O -0.184 2.770 1.380", "O 1.501 2.513 -0.713", "N -1.182 -2.146 0.193", "O -0.075 -1.042 2.638", "O -1.884 0.960 3.024", "O -3.060 0.123 0.656", "H 1.635 -2.153 -4.050", "H 2.268 -0.626 -0.081", "H -0.539 0.319 -1.122", "H 1.439 1.068 -3.513", "H 0.892 -0.053 1.651", "H 2.994 0.808 -3.028", "H 0.408 3.288 1.947", "H -1.364 1.698 2.652", "H 1.774 1.937 -1.495", "H -2.104 -1.689 0.253", "H -0.659 -1.736 -0.645", "H -0.677 -1.934 1.073", "H -1.299 -3.158 0.090", "H 0.332 -1.395 3.443", "H -0.749 -0.372 2.930", "H -2.459 0.685 2.272", "H -2.323 0.574 0.175", "H -3.879 0.496 0.297"], "saddle 4": ["O 2.859 0.042 -0.414", "Si 2.117 -0.546 -1.674", "O 1.004 0.382 -2.452", "O 3.070 -1.108 -2.894", "N 1.088 -1.907 -1.041", "Si -0.167 -1.370 0.362", "O -0.889 -0.260 -0.577", "O 1.037 -0.871 1.378", "O -0.712 -2.936 0.425", "O -1.222 1.480 2.715", "N -3.288 0.424 -0.546", "O 2.410 2.512 0.366", "O -1.377 -0.989 1.909", "O -0.332 2.345 0.333", "H -3.492 1.004 -1.365", "H 0.151 0.360 -1.954", "H 3.962 -1.405 -2.664", "H -2.323 -1.172 1.791", "H -2.055 0.050 -0.539", "H 1.829 -0.527 0.882", "H -1.320 -3.173 1.140", "H -0.549 1.598 3.403", "H -0.846 1.907 1.895", "H -3.923 -0.379 -0.569", "H -3.512 0.974 0.288", "H 1.677 -2.660 -0.667", "H 2.773 3.113 -0.302", "H 2.623 1.586 0.033", "H -1.314 -0.038 2.261", "H 0.550 -2.344 -1.798", "H 0.651 2.456 0.333", "H -0.480 1.454 -0.059"], "intermediate 3": ["O 2.861 0.043 -0.386", "Si 2.180 -0.606 -1.649", "O 1.118 0.286 -2.534", "O 3.186 -1.231 -2.790", "N 1.128 -1.946 -1.000", "Si -0.133 -1.429 0.391", "O -0.879 -0.386 -0.641", "O 1.043 -0.837 1.379", "O -0.623 -3.009 0.491", "O -1.107 1.425 2.658", "N -3.332 0.558 -0.348", "O 2.450 2.546 0.297", "O -1.357 -1.009 1.850", "O -0.273 2.358 0.276", "H -3.577 1.133 -1.158", "H 0.236 0.327 -2.112", "H 4.065 -1.519 -2.501", "H -2.301 -1.206 1.730", "H -1.844 -0.051 -0.490", "H 1.836 -0.495 0.878", "H -1.234 -3.248 1.202", "H -0.802 1.876 1.821", "H -1.949 1.845 2.890", "H -4.060 -0.156 -0.264", "H -3.412 1.159 0.475", "H 1.717 -2.693 -0.614", "H 2.805 3.119 -0.399", "H 2.652 1.606 -0.002", "H -1.295 -0.049 2.202", "H 0.601 -2.395 -1.758", "H 0.712 2.480 0.276", "H -0.412 1.502 -0.171"], "saddle 5": ["O 0.405 -2.695 -1.823", "Si 1.526 -2.475 -0.736", "O 2.640 -1.286 -0.987", "O 2.464 -3.782 -0.376", "N 0.677 -1.930 0.775", "Si -0.651 -0.460 0.522", "O -1.540 -1.421 -0.492", "O -0.886 -0.515 2.171", "O 0.649 0.427 -0.077", "O -0.234 -0.666 -3.451", "N 0.947 2.581 2.443", "O -1.987 1.176 -2.372", "O -1.813 0.893 0.325", "O -1.392 2.950 1.522", "H -1.699 2.041 -2.701", "H 2.235 -0.409 -0.829", "H 2.076 -4.659 -0.517", "H 0.170 -2.713 1.202", "H -0.980 -2.044 -1.027", "H -1.568 0.082 2.511", "H 0.430 1.307 -0.414", "H 0.045 -1.423 -2.857", "H 1.514 3.429 2.523", "H 1.353 -1.638 1.489", "H 1.423 1.949 1.793", "H 0.945 2.127 3.360", "H 0.593 -0.254 -3.739", "H -1.338 0.528 -2.748", "H -1.629 1.947 0.928", "H -1.973 1.077 -0.638", "H -0.376 2.822 1.965", "H -2.024 3.033 2.254"]}, "run_times": ["search by a learned potential (OrbMol-v2) plus a model of solvation (32 atoms): 1,058 s on 32 vCPUs (AMD EPYC).", "convergence of saddles, with the descents to their ends, by B3LYP-D4 in C-PCM water, in PySCF, 14 runs (32 atoms): 160 to 1,970 s each on 16 vCPUs (AMD EPYC, Intel Xeon).", "relaxation of the lowest candidates by B3LYP-D4 in C-PCM water, in PySCF, 6 runs (32 atoms): 53 to 734 s each on 16 vCPUs (AMD EPYC, Intel Xeon).", "vibrations by B3LYP-D4 in C-PCM water, in PySCF, 10 runs (32 atoms): 641 to 1,252 s each on 32 vCPUs (AMD EPYC, Intel Xeon).", "def2-TZVPD single points in PySCF, in four functionals in SMD water, and in ωB97M-V also in C-PCM and a vacuum, 14 runs (32 atoms): 686 to 1,237 s each on 8 vCPUs (AMD EPYC, Intel Xeon).", "search by a learned potential (OrbMol-v2) plus a model of solvation, 2 runs (16 atoms): 177 to 433 s each on 16 vCPUs (AMD EPYC).", "relaxation of the lowest candidates by B3LYP-D4 in C-PCM water, in PySCF (16 atoms): 183 s on 8 vCPUs (AMD EPYC).", "vibrations by B3LYP-D4 in C-PCM water, in PySCF (16 atoms): 183 s on 16 vCPUs (AMD EPYC).", "relaxation of the lowest candidates by B3LYP-D4 in C-PCM water, in PySCF, 4 runs (3 to 16 atoms): 17 to 155 s each on 4 vCPUs (AMD EPYC).", "vibrations by B3LYP-D4 in C-PCM water, in PySCF, 4 runs (3 to 16 atoms): 7 to 267 s each on 4 vCPUs (AMD EPYC).", "search by a learned potential (OrbMol-v2) plus a model of solvation, 3 runs (3 to 10 atoms): 10 to 237 s each on 4 vCPUs (AMD EPYC).", "def2-TZVPD single points in PySCF, in four functionals in SMD water, and in ωB97M-V also in C-PCM and a vacuum, 5 runs (3 to 16 atoms): 18 to 315 s each on 4 vCPUs (AMD EPYC, Intel Xeon)."]}